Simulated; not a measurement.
{"formula": "Cu2Au6Ge", "space_group": "C2/m", "property": "band gap", "method": {"name": "HSE06, without phonons or spin–orbit coupling", "program": "dft", "known_error": "In our tests HSE06 closed several narrow gaps, of up to 0.3 eV, and an optical one of 0.75 eV. A zero can also be false where the real crystal has a lower symmetry."}, "values": {"band_gap_eV": 0.0, "band_gap_with_spin_orbit_eV": null}, "structure": {"cell": {"a": 11.576, "b": 4.007, "c": 6.554, "beta": 106.09}, "sites": [["Cu", "4i", 0.4375, 0, 0.6335], ["Au", "4i", 0.1009, 0, 0.6754], ["Au", "4i", 0.2153, 0, 0.337], ["Au", "4i", 0.3442, 0, 0.9911], ["Ge", "2a", 0, 0, 0]], "relaxed_in": "r²SCAN", "starting_structure": "a calculated one from the Alexandria database"}, "ground_state": {"method": "r²SCAN", "program": "dft", "energy_above_hull_meV_per_atom": 66, "band_gap_eV": 0.0, "band_gap_with_spin_orbit_eV": 0.0, "magnetic_order": "none"}, "notes_on_the_results": {"notes": ["HSE06 with spin–orbit coupling wasn't run, since so plain a metal would have no gap with it either."]}, "run_times": {"this_property": ["HSE06 single point with band energies (9 atoms, 135 k-points, bands at 13 k-points): 40 s on 16 vCPUs (AMD EPYC)."]}}